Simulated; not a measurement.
{"material": "amorphous Ta₄₁Hf₂₇Zr₂₇Al₅ oxide", "nominal_atomic_percent": {"Al": 1.57, "Hf": 8.49, "O": 68.55, "Ta": 12.89, "Zr": 8.49}, "how_its_cells_were_made": "The learned potential PET-MAD-S 1.6 cooled 6 melts of about 101 atoms (starting temperature 4200 to 4500 K) at 92 to 99 K/ps, with its pressure corrected to DFT's, to 45% of their starting temperature, and then to 300 K in a few ps. VASP, in r²SCAN+rVV10 without spin, then relaxed each glass's atoms and volume at 0 K. Springs kept the hot anions from pairing. So fast a quench leaves more disorder than a real glass has, and the composition may really crystallise or unmix.", "cell": "Number 6 of 6. One cell's values scatter about the glass's.", "atoms_in_the_cell": {"Al": 3, "Hf": 8, "O": 69, "Ta": 13, "Zr": 8}, "structure": {"method": "A learned potential's quench, last relaxed in r²SCAN+rVV10 by our DFT code.", "cubic_cell_side_angstrom": 10.778, "positions_angstrom": {"Al": [[8.47, 1.22, 2.16], [9.99, 10.73, 5.92], [2.6, 0.08, 0.34]], "Hf": [[7.57, 8.69, 2.0], [3.46, 4.04, 3.82], [3.63, 8.6, 2.82], [6.31, 2.8, 4.57], [4.94, 1.39, 9.13], [8.1, 10.54, 10.08], [0.19, 8.84, 1.34], [4.04, 0.79, 5.83]], "O": [[1.89, 1.56, 1.25], [6.38, 8.82, 0.07], [0.26, 6.82, 5.2], [5.87, 0.97, 3.82], [10.25, 4.05, 5.0], [9.59, 2.66, 6.93], [0.88, 8.09, 8.3], [9.0, 9.15, 0.6], [8.49, 6.77, 6.52], [7.48, 3.56, 5.96], [4.92, 4.69, 7.54], [3.41, 10.36, 1.84], [8.43, 8.92, 8.73], [3.26, 9.97, 7.09], [0.29, 0.05, 7.35], [3.52, 4.78, 1.73], [6.51, 0.26, 8.85], [3.07, 7.15, 6.98], [4.34, 2.55, 2.34], [0.1, 0.97, 4.88], [5.26, 8.19, 8.24], [10.27, 2.15, 2.59], [6.94, 6.3, 8.73], [6.95, 0.7, 0.94], [9.01, 1.01, 8.76], [9.62, 7.99, 2.82], [2.02, 5.26, 8.8], [1.28, 9.71, 10.63], [2.72, 4.79, 5.8], [5.64, 4.59, 3.88], [1.68, 7.93, 2.39], [4.0, 3.58, 9.85], [1.49, 3.96, 0.54], [8.39, 5.62, 4.35], [3.64, 9.86, 9.76], [4.67, 6.26, 9.97], [9.38, 3.81, 0.96], [1.4, 2.84, 7.22], [6.66, 9.1, 6.54], [3.75, 7.86, 0.92], [9.55, 6.12, 9.86], [2.48, 5.87, 3.66], [0.57, 10.42, 2.44], [6.98, 4.46, 10.67], [8.2, 10.49, 3.12], [10.49, 5.42, 7.5], [8.24, 4.11, 8.23], [0.03, 5.42, 2.5], [2.72, 0.54, 4.34], [4.86, 9.8, 5.09], [7.42, 8.18, 4.2], [5.54, 6.94, 5.63], [0.9, 6.97, 0.08], [1.36, 1.14, 9.5], [9.35, 0.96, 0.56], [3.71, 1.82, 7.65], [3.04, 8.17, 4.79], [10.31, 3.2, 9.52], [4.08, 1.29, 0.16], [1.86, 3.01, 3.42], [6.04, 1.28, 6.23], [9.65, 9.1, 5.48], [8.34, 0.53, 5.99], [7.18, 6.73, 2.14], [4.77, 7.0, 3.14], [6.22, 2.81, 8.81], [5.7, 9.46, 2.58], [4.27, 2.75, 5.14], [7.8, 2.68, 3.1]], "Ta": [[4.51, 8.35, 6.4], [2.11, 6.59, 5.39], [6.32, 6.4, 3.83], [9.34, 7.51, 4.6], [4.76, 8.21, 10.2], [0.11, 1.92, 8.12], [0.56, 6.39, 9.01], [7.4, 7.83, 7.72], [9.15, 4.65, 6.37], [1.19, 1.16, 3.44], [5.72, 4.9, 9.22], [3.22, 3.14, 0.8], [8.75, 4.48, 10.04]], "Zr": [[6.97, 10.26, 4.84], [1.75, 9.89, 8.53], [3.06, 3.93, 7.63], [9.51, 4.1, 3.13], [0.07, 2.32, 0.54], [7.64, 1.94, 7.49], [1.72, 5.93, 1.67], [5.21, 0.61, 1.96]]}}, "density": {"method": "The volume that VASP's r²SCAN+rVV10 gave after the learned potential's quench.", "known_error": "It was 4% from the measured density (root mean square) in 45 oxide glasses and dense films.", "g_per_cm3": 7.55}, "thermal_conductivity": {"method": "Calculated by the harmonic theory of Allen and Feldman, in r²SCAN+rVV10 without spin, by our plane-wave PAW DFT code. That relaxed the cell's atoms again at its volume, to 0.003 eV/Å, and found its force constants by perturbation theory, at 500 eV and Γ. They were interpolated to 4×4×4 wavevectors, with the long-ranged forces of the Born charges. A mode's diffusivity sums its couplings to the others by the heat flux, and we gave that sum's delta function a Gaussian's standard deviation of 1.1 meV, which is four spacings of the lower half of the modes. The modes have Bose–Einstein statistics, and the structure is frozen at every temperature. Anharmonicity, the long free paths of sound waves, any electrons' heat and a film's interfaces are left out.", "known_error": "It usually reads low, and it failed its check on films. For about 55 bulk oxide glasses at room temperature, it gave a median 0.8 of the measured value, and 0.65 to 1.1 for eight in ten. About a quarter of those were measured as diffusivities, which we multiplied by our own heat capacities. For 19 oxide and nitride films the median was 0.8 too, but that range was 0.5 to 1.6, and it predicted the changes between one laboratory's films no better than assuming none. In–Zn and In–Ga–Zn oxides read 0.45 to 0.75, and no oxide of Hf or Zr could be checked. Other temperatures are nearly unchecked, and the cold values can be much lower still, as Si₃N₄'s was at 100 K.", "at_300_k_w_per_m_k": 0.871, "along_x_y_and_z_at_300_k_w_per_m_k": [0.876, 0.874, 0.863], "by_temperature_w_per_m_k": {"100 K": 0.425, "150 K": 0.592, "200 K": 0.715, "250 K": 0.805, "300 K": 0.871, "400 K": 0.955, "500 K": 1.0, "600 K": 1.03}}, "dielectric_response": {"method": "Perturbation theory in r²SCAN+rVV10 by our DFT code, on a shifted 2×2×2 mesh, with the ions' part from the harmonic modes at Γ. One soft mode can dominate that part in a cell.", "known_error": "These weren't themselves checked against measurements. In 356 oxide cells both constants were a median 2% above those of a method in VASP, whose static constant erred by about 25% against measured oxides. That one was 1.6 to 1.8 times too high for five of nine films with much La or Zr, and only 0.4 to 0.6 of the four highest measured constants, those of Nb₂O₅, SrTa₂O₆, LaLuO₃ and a bismuth borate.", "electronic_dielectric_constant": 4.45, "static_dielectric_constant": 22.1, "mean_born_charges_e": {"Al": 3.28, "Hf": 5.22, "O": -2.48, "Ta": 5.92, "Zr": 5.29}}, "run_times": ["r²SCAN+rVV10 relaxation, perturbation theory with a field and Allen–Feldman sums in our DFT code (101 atoms): 629 s on 16 vCPUs (AMD EPYC)."]}